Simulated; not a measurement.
{"material": "amorphous Hf₀.₆Y₀.₄O₁.₈ on InP", "family": "amorphous insulators on silicon, germanium and other cubic channels", "design": {"channel": "InP", "host": "Hf", "guest": "Y", "share": 0.4, "nitrogen": 0}, "what": "one cell of amorphous Hf₀.₆Y₀.₄O₁.₈", "formula": "Hf21Y14O63", "method": "Quenched from the melt with the learned potential PET-MAD, which also gave the vibrations, and relaxed with its cell in r²SCAN (our DFT code). The gap with vibrations is from one snapshot, so its difference from the gap at rest is noisy. A gap is at Γ. It passes over one filled level for every 20 anions, and up to as many empty ones that are spread over fewer than ten atoms. The optical permittivity is from r²SCAN in VASP.", "check_against_measurements": {"summary": "This method failed its check, against internal photoemission from one group on 12 channels and photoemission from seven groups on silicon. Between channels, a change in the insulator's conduction edge over the channel's valence edge was 0.68 eV off (root mean square), where 0.5 was allowed and predicting no change gives 0.70. A change of insulator was 0.69 eV off for electrons, against 0.64, and 0.87 for holes, against 0.92. Without silica, both were about twice as far off as predicting no change. Against internal photoemission, the conduction edges of insulators other than silica lay 0.5 eV too low on silicon, on average, and 0.5 eV too high on germanium. Barriers for holes were 0.7 eV too high on average, and Al₂O₃'s and HfO₂'s on silicon 0.9 to 2.3 eV too high. Nine of the alloy channels weren't compared, SiGe among them. The channel's gap, which the barrier for electrons subtracts, is unchecked, as are the density, the permittivity and the bonds.", "properties": {}}, "caveats": ["By our own rule, a cell is partly crystallised if its cations' strongest Bragg peak is over half a perfect crystal's. Glassy ones have 0.15 to 0.4 of it, and some lie between.", "The hybrid's gaps of these glasses can miss those of real films by about 2 eV either way. Silica's is 9.9 eV against a measured 8.9 (Afanas'ev and Stesmans, 2000)."], "quench_ps": 14.1, "partly_crystallised": false, "density_g_cm3": 7.711, "optical_permittivity_zz": 4.005, "gap_ev": {"r2scan": 4.627, "hse06": 5.702, "dielectric_dependent_pbe0": 6.454, "dielectric_dependent_pbe0_with_vibrations": 6.146}, "cations": {"Hf": {"anions_around": 6.381, "median_bond_angstrom": 2.107}, "Y": {"anions_around": 6.929, "median_bond_angstrom": 2.292}}, "largest_force_left_ev_angstrom": 0.037, "structure_from_learned_potential": {"lattice_angstrom": [[10.904, 0.0, 0.0], [0.0, 10.904, 0.0], [0.0, 0.0, 10.904]], "sites_fractional": [["Hf", 0.341, 0.1903, 0.7724], ["O", 0.739, 0.4042, 0.454], ["O", 0.4467, 0.3832, 0.2777], ["O", 0.5252, 0.657, 0.223], ["Hf", 0.8111, 0.3671, 0.0861], ["Y", 0.6676, 0.0726, 0.2507], ["Y", 0.1097, 0.5916, 0.7778], ["Hf", 0.4756, 0.8347, 0.1893], ["O", 0.823, 0.8795, 0.5841], ["O", 0.2175, 0.2833, 0.4868], ["O", 0.1383, 0.9809, 0.1574], ["Hf", 0.436, 0.9642, 0.4703], ["O", 0.4164, 0.5502, 0.4192], ["O", 0.9046, 0.5059, 0.196], ["O", 0.106, 0.5535, 0.9772], ["Y", 0.1633, 0.3756, 0.0356], ["Hf", 0.6803, 0.2112, 0.8476], ["O", 0.6908, 0.8635, 0.8482], ["Hf", 0.3387, 0.5541, 0.2462], ["Y", 0.6109, 0.5208, 0.3464], ["O", 0.2975, 0.7205, 0.1574], ["O", 0.3039, 0.5334, 0.8212], ["O", 0.3887, 0.4951, 0.0719], ["O", 0.037, 0.1628, 0.3167], ["Y", 0.138, 0.0898, 0.4769], ["Hf", 0.1007, 0.3579, 0.5961], ["O", 0.989, 0.4224, 0.4431], ["O", 0.6433, 0.4567, 0.1546], ["Y", 0.9428, 0.6596, 0.0391], ["Hf", 0.8013, 0.4905, 0.8025], ["Hf", 0.7777, 0.9176, 0.0077], ["O", 0.5245, 0.1167, 0.8057], ["O", 0.6429, 0.2717, 0.0206], ["O", 0.4129, 0.3163, 0.6536], ["Hf", 0.0388, 0.551, 0.3122], ["Hf", 0.6261, 0.6184, 0.0515], ["O", 0.5668, 0.9133, 0.3362], ["Hf", 0.4648, 0.4569, 0.7722], ["O", 0.5704, 0.5825, 0.8741], ["O", 0.3248, 0.1068, 0.3795], ["Hf", 0.1679, 0.8211, 0.2787], ["O", 0.5049, 0.7601, 0.0171], ["O", 0.9869, 0.3037, 0.0939], ["O", 0.0201, 0.7254, 0.2203], ["O", 0.1789, 0.4637, 0.2237], ["Y", 0.3339, 0.6714, 0.9579], ["Y", 0.4125, 0.2764, 0.4527], ["O", 0.8033, 0.0878, 0.9348], ["O", 0.5642, 0.9034, 0.5958], ["O", 0.8061, 0.2279, 0.2201], ["O", 0.7873, 0.5281, 0.9833], ["O", 0.2927, 0.2404, 0.1072], ["Y", 0.9698, 0.1654, 0.7985], ["O", 0.4918, 0.1575, 0.1948], ["Y", 0.4904, 0.9492, 0.9155], ["Hf", 0.3195, 0.0863, 0.1948], ["O", 0.3387, 0.8959, 0.3122], ["O", 0.7414, 0.6032, 0.6647], ["O", 0.2874, 0.0275, 0.863], ["O", 0.4638, 0.593, 0.6422], ["O", 0.969, 0.6603, 0.4543], ["O", 0.4087, 0.3124, 0.9007], ["O", 0.9586, 0.8676, 0.9645], ["O", 0.776, 0.1386, 0.698], ["O", 0.1899, 0.5189, 0.6018], ["Hf", 0.4769, 0.3239, 0.0977], ["O", 0.1873, 0.7927, 0.8913], ["Hf", 0.9724, 0.124, 0.1545], ["Hf", 0.252, 0.8862, 0.7182], ["O", 0.7565, 0.7416, 0.0868], ["Hf", 0.3118, 0.6375, 0.5387], ["O", 0.0699, 0.9072, 0.4058], ["Hf", 0.1344, 0.9552, 0.9645], ["O", 0.7384, 0.6592, 0.4126], ["O", 0.7893, 0.0614, 0.4209], ["O", 0.6484, 0.3778, 0.7661], ["Y", 0.8732, 0.8276, 0.3897], ["O", 0.0572, 0.1203, 0.9794], ["O", 0.8508, 0.3226, 0.8859], ["Y", 0.5921, 0.7385, 0.7121], ["O", 0.8498, 0.9825, 0.1801], ["O", 0.5509, 0.1199, 0.4858], ["O", 0.333, 0.821, 0.5522], ["O", 0.16, 0.2746, 0.7651], ["O", 0.1226, 0.7604, 0.6666], ["O", 0.3037, 0.0495, 0.6201], ["O", 0.6117, 0.9558, 0.0921], ["Hf", 0.7019, 0.0263, 0.5762], ["O", 0.4075, 0.8113, 0.7935], ["O", 0.0705, 0.984, 0.7671], ["Hf", 0.8405, 0.5458, 0.5204], ["O", 0.2101, 0.6554, 0.3703], ["O", 0.9208, 0.6523, 0.8291], ["Y", 0.8737, 0.2517, 0.415], ["O", 0.9974, 0.1981, 0.5804], ["O", 0.368, 0.954, 0.0784], ["Y", 0.9378, 0.8325, 0.7423], ["O", 0.9467, 0.4575, 0.6836]]}, "structure_after_r2scan": {"lattice_angstrom": [[10.588, -0.116, 0.001], [-0.116, 10.955, 0.13], [0.001, 0.13, 11.145]], "sites_fractional": [["Hf", 0.3408, 0.1887, 0.7706], ["O", 0.7371, 0.4021, 0.454], ["O", 0.4467, 0.3827, 0.2815], ["O", 0.5279, 0.6559, 0.2168], ["Hf", 0.8153, 0.3647, 0.0812], ["Y", 0.6745, 0.0676, 0.2483], ["Y", 0.1052, 0.5921, 0.7748], ["Hf", 0.4743, 0.8325, 0.1843], ["O", 0.8226, 0.8808, 0.5899], ["O", 0.2207, 0.2841, 0.4894], ["O", 0.1353, 0.9821, 0.1623], ["Hf", 0.4385, 0.9613, 0.4645], ["O", 0.4229, 0.5534, 0.4177], ["O", 0.8949, 0.4987, 0.1998], ["O", 0.1091, 0.5603, 0.9789], ["Y", 0.1863, 0.3826, 0.0148], ["Hf", 0.6816, 0.2131, 0.8485], ["O", 0.7009, 0.8623, 0.8475], ["Hf", 0.3375, 0.5527, 0.2479], ["Y", 0.6178, 0.5191, 0.3373], ["O", 0.2962, 0.7207, 0.1583], ["O", 0.2945, 0.5209, 0.8349], ["O", 0.3845, 0.492, 0.0744], ["O", 0.0447, 0.1661, 0.3146], ["Y", 0.1345, 0.0901, 0.4793], ["Hf", 0.1019, 0.3577, 0.5952], ["O", 0.9921, 0.4239, 0.4461], ["O", 0.6374, 0.4515, 0.1483], ["Y", 0.9448, 0.6605, 0.0392], ["Hf", 0.7999, 0.493, 0.8052], ["Hf", 0.7817, 0.9191, 0.0097], ["O", 0.5234, 0.1174, 0.8066], ["O", 0.643, 0.2686, 0.0191], ["O", 0.4161, 0.3176, 0.6551], ["Hf", 0.0346, 0.5493, 0.3089], ["Hf", 0.6216, 0.6162, 0.047], ["O", 0.5705, 0.9076, 0.334], ["Hf", 0.4593, 0.4575, 0.7727], ["O", 0.5658, 0.5835, 0.8731], ["O", 0.325, 0.1046, 0.3818], ["Hf", 0.1629, 0.821, 0.2815], ["O", 0.5005, 0.7601, 0.0145], ["O", 0.996, 0.3067, 0.0822], ["O", 0.0171, 0.7218, 0.2191], ["O", 0.1733, 0.467, 0.2202], ["Y", 0.3242, 0.6681, 0.9602], ["Y", 0.419, 0.2745, 0.4571], ["O", 0.8039, 0.0879, 0.9323], ["O", 0.5657, 0.9052, 0.5933], ["O", 0.8107, 0.2285, 0.217], ["O", 0.786, 0.5261, 0.9833], ["O", 0.2875, 0.2414, 0.119], ["Y", 0.9729, 0.1628, 0.8001], ["O", 0.4959, 0.1559, 0.1971], ["Y", 0.4881, 0.9471, 0.9146], ["Hf", 0.3179, 0.0855, 0.2004], ["O", 0.3396, 0.8985, 0.3057], ["O", 0.7409, 0.604, 0.6662], ["O", 0.2909, 0.0246, 0.8589], ["O", 0.4568, 0.596, 0.6476], ["O", 0.9684, 0.6575, 0.4529], ["O", 0.3955, 0.3085, 0.9034], ["O", 0.9626, 0.8659, 0.9707], ["O", 0.7746, 0.1409, 0.7008], ["O", 0.1945, 0.521, 0.6064], ["Hf", 0.48, 0.3228, 0.1052], ["O", 0.1864, 0.7963, 0.8909], ["Hf", 0.9838, 0.1303, 0.1524], ["Hf", 0.2483, 0.8883, 0.7175], ["O", 0.7545, 0.7398, 0.0826], ["Hf", 0.3143, 0.6388, 0.5318], ["O", 0.0684, 0.9059, 0.4054], ["Hf", 0.1461, 0.9551, 0.9724], ["O", 0.7327, 0.6585, 0.4212], ["O", 0.7954, 0.0602, 0.4209], ["O", 0.6432, 0.38, 0.772], ["Y", 0.866, 0.8252, 0.4042], ["O", 0.0657, 0.1165, 0.9782], ["O", 0.8539, 0.3255, 0.8822], ["Y", 0.5928, 0.7419, 0.712], ["O", 0.8538, 0.9895, 0.1727], ["O", 0.5552, 0.1184, 0.4836], ["O", 0.3294, 0.8223, 0.5481], ["O", 0.1579, 0.2737, 0.7612], ["O", 0.1137, 0.7635, 0.6714], ["O", 0.3011, 0.0512, 0.6205], ["O", 0.6097, 0.9535, 0.0917], ["Hf", 0.7064, 0.0312, 0.5768], ["O", 0.4082, 0.8127, 0.79], ["O", 0.0685, 0.9855, 0.767], ["Hf", 0.8393, 0.5427, 0.5257], ["O", 0.2101, 0.6533, 0.3683], ["O", 0.9185, 0.6521, 0.8336], ["Y", 0.877, 0.2549, 0.4068], ["O", 0.9933, 0.2002, 0.5763], ["O", 0.3582, 0.9578, 0.0743], ["Y", 0.9288, 0.836, 0.7539], ["O", 0.9471, 0.462, 0.6832]]}, "run_times": ["r²SCAN and HSE06 on the channel's crystal in our DFT code (8 atoms): 28 s on 16 vCPUs (AMD EPYC).", "melt, quench and vibrations of the glass with PET-MAD, 6 runs (98 atoms): 840 to 2,574 s each on 4 vCPUs (AMD EPYC, Intel Xeon).", "r²SCAN relaxation of the glass in our DFT code, 6 runs (98 atoms): 110 to 1,325 s each on 16 vCPUs (AMD EPYC, Intel Xeon).", "levels of the glass in our DFT code, once with HSE06 and twice with dielectric-dependent PBE0, 6 runs (98 atoms): 412 to 1,794 s each on 16 vCPUs (AMD EPYC, Intel Xeon).", "melt and quench of the insulator on the channel with PET-MAD, 10 runs (240 atoms): 470 to 1,555 s each on 16 vCPUs (AMD EPYC, Intel Xeon).", "r²SCAN relaxation of the stack in our DFT code, 10 runs (240 atoms): 395 to 1,378 s each on 16 vCPUs (AMD EPYC, Intel Xeon)."]}